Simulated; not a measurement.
{"formula": "LaRh2Ge", "space_group": "Cmcm", "property": "Bader charges", "method": {"name": "r²SCAN, with Bader's analysis of the density", "program": "our DFT code", "known_error": "In our tests on over 100 crystals, our DFT code's and VASP's mean charges of an element differed by 0.01 e in the median, and by about 0.3 e at most, in perchlorates, where our DFT code's match a calculation with all the electrons."}, "notes": ["Sites are numbered by element in the order of the structure's list, and are given only where an element's atoms differ by 0.05 e or more.", "A Bader charge is not an oxidation state: in a salt it's usually smaller, and in an alloy it also counts how the atoms share the space.", "Our own script averages the atoms' charges, and gives any maximum of the density on a bond between two like atoms of a non-metal or metalloid to those atoms.", "Electrons between the atoms, as in an electride, count as an atom's unless the density has a maximum there."], "values": {"mean_charges_e": {"La": 1.57, "Rh": -0.81, "Ge": 0.06}, "charges_of_unlike_sites_e": {"Rh1": -1.02, "Rh2": -0.61}, "mean_basin_volumes_Å3": {"La": 21.0, "Rh": 20.8, "Ge": 15.7}}, "structure": {"cell": {"a": 4.136, "b": 18.365, "c": 4.124}, "sites": [["La", "4c", 0, 0.0964, 0.25], ["Rh", "4c", 0, 0.4556, 0.25], ["Rh", "4c", 0, 0.7507, 0.25], ["Ge", "4c", 0, 0.3219, 0.25]], "relaxed_in": "r²SCAN", "starting_structure": "a calculated one from the Open Quantum Materials Database"}, "ground_state": {"method": "r²SCAN", "program": "our DFT code", "energy_above_hull_meV_per_atom": 0, "magnetic_order": "none"}, "run_times": {"this_property": ["Our DFT code, r²SCAN single point with Bader charges (8 atoms, 540 k-points): 34 s on 4 vCPUs (AMD EPYC)."]}}